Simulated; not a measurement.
{"formula": "AgMn3Sn2S8", "space_group": "R3m", "property": "band gap", "method": {"name": "HSE06, without phonons or spin–orbit coupling", "program": "dft", "known_error": "In our tests HSE06 left no gap in two magnets that are measured to have one of about 1 eV or more."}, "notes": ["The calculation keeps the crystal's symmetry, so it could miss a gap that needs orbitals or charges to order, or atoms to pair.", "The remaining notes are on the crystal's structure and ground state.", "Without a U, r²SCAN can turn an insulating sulfide or selenide with moments into a metal, as r²SCAN did GaV₄S₈ in our tests, though most such metals had no gap in HSE06 either.", "r²SCAN can give a metal moments that are too large, or that the real one lacks, and can choose the wrong order."], "caution": "The crystal's structure or ground state is in some doubt; see the notes after the results.", "structure": {"cell": {"a": 7.425, "c": 18.574}, "sites": [["Ag", "3a", 0, 0, 0], ["Mn", "9b", 0.1565, 0.8435, 0.2019], ["Sn", "3a", 0, 0, 0.3594], ["Sn", "3a", 0, 0, 0.7322], ["S", "3a", 0, 0, 0.1306], ["S", "3a", 0, 0, 0.5984], ["S", "9b", 0.1558, 0.8442, 0.4537], ["S", "9b", 0.1764, 0.8236, 0.9465]], "relaxed_in": "r²SCAN", "starting_structure": "a calculated one from the Alexandria database"}, "values": {"band_gap_eV": 0.0}, "ground_state": {"method": "r²SCAN", "program": "dft", "energy_above_hull_meV_per_atom": 64, "band_gap_eV": 0.0, "band_gap_with_spin_orbit_eV": 0.0, "magnetic_order": "antiferromagnetic", "kind_of_order_is_decided_in_this_method": false}, "notes_on_the_results": {"notes": ["The remaining notes are on the crystal's structure and ground state.", "The magnetic order is undecided, since the lowest states are too close to rank with confidence.", "In its magnetic order, a distortion strains the crystal by up to 0.5% and shifts atoms by up to 0.03 Å, which is averaged out in the structure that is given."]}, "run_times": {"this_property": ["HSE06 single point with band energies, 2 runs (28 atoms, 24 k-points, bands at 11 k-points, spin-polarised): 27 to 28 min each on 32 vCPUs (AMD EPYC).", "PBEsol+U single point, 2 runs (28 atoms, 4 k-points, spin-polarised): 18 to 19 s each on 4 vCPUs (AMD EPYC).", "PBEsol+U search for the lowest filling of the orbitals (28 atoms, 4 k-points, spin-polarised, light settings): 14 s on 4 vCPUs (AMD EPYC).", "Together these used 29 vCPU-hours."]}}